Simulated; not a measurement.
{"formula": "FeMoO4", "space_group": "C2/m", "property": "refractive index and optical absorption", "method": {"name": "r²SCAN+U by independent particles, moved to HSE06's gap, without excitons, local fields, phonons or spin–orbit coupling", "program": "dft", "known_error": "We have no test on magnets, and in our tests on 54 other crystals with direct gaps over 1.2 eV, it missed the refractive index measured below the gap by 3% on average."}, "notes": ["In a magnet one shift for all transitions is crude, and those within an ion's own shell, which colour many such crystals, are missing.", "The onsets share the error of HSE06's gap. In our tests on 44 magnetic insulators of 3d metals, HSE06 missed the measured gap, mostly an edge of absorption, by 0.7 eV on average, and was usually too wide.", "The remaining notes are on the crystal's structure and ground state.", "A crystal with this formula and space group has been made, but this one began from another, predicted structure, and needn't have the same arrangement of atoms.", "In our tests on oxides, the gap in r²SCAN with a U missed measured ones by 0.5 eV on average, and was about as often too wide as too narrow.", "r²SCAN+U can choose the wrong magnetic order, or give one to a crystal that really has none."], "caution": "Some of these results are doubtful; see the notes after them.", "values": {"refractive_index_at_long_wavelengths": 2.35, "electronic_permittivity": 5.51, "refractive_index_at_589_nm": 2.81, "refractive_index_at_589_nm_by_polarisation": {"along b": 2.66, "along c": 2.69, "perpendicular to the bc plane": 3.07}, "birefringence_at_long_wavelengths": 0.057, "birefringence_at_589_nm": 0.403, "abbe_number": null, "onset_of_direct_absorption_at_1_per_μm_eV": 2.08, "onset_above_band_gap_eV": 0.15, "onset_of_direct_absorption_at_10_per_μm_eV": 2.23, "direct_absorption_at_589_nm_per_μm": 1.3, "efficiency_of_an_ideal_solar_cell_0.5_μm_thick_by_direct_absorption_percent": 20.2}, "structure": {"cell": {"a": 9.849, "b": 9.015, "c": 7.654, "beta": 114.14}, "sites": [["Fe", "4g", 0, 0.1958, 0], ["Fe", "4i", 0.1931, 0, 0.3451], ["Mo", "4h", 0, 0.2164, 0.5], ["Mo", "4i", 0.2153, 0, 0.8591], ["O", "4i", 0.15, 0, 0.0606], ["O", "4i", 0.1528, 0, 0.586], ["O", "8j", 0.0095, 0.1493, 0.7386], ["O", "8j", 0.1517, 0.3342, 0.5711], ["O", "8j", 0.1656, 0.3486, 0.0804]], "relaxed_in": "r²SCAN+U (U = 2.5 eV on Fe and 2.7 eV on Mo)", "starting_structure": "a calculated one from the Alexandria database"}, "ground_state": {"method": "r²SCAN+U", "program": "dft", "energy_above_hull_meV_per_atom": 23, "magnetic_order": "antiferromagnetic"}, "notes_on_the_results": {"notes": ["Every transition is moved up by 0.41 eV, which makes the least direct gap 1.93 eV, as in HSE06. That is also its band gap.", "The transition across r²SCAN+U's least direct gap is forbidden or nearly so: its Kane energy 2|p|²/m is under 0.01 eV. The first transition at that point whose mean Kane energy is 1 eV or more lies 2.42 eV higher.", "Some polarisation reaches 1 per μm at 2.03 eV, and at 2.15 eV all of them do, a spread of 0.12 eV. The first polarisation lies at 8° from a and the last at 6° from c, 69° apart.", "Up to 9 eV, the mean ε₂, smoothed by 0.1 eV, has peaks of 2.7 at 2.7 eV, 6.5 at 5.4 eV and 4.6 at 8.1 eV.", "Light of 589 nm lies above the direct gap, so the index there is the real part of a complex one, which we haven't tested and which can change fast with the wavelength. The mean index rises by 0.0083 from 656 to 486 nm, for an Abbe number of 219.3, which doesn't count, since the crystal absorbs at or near those wavelengths.", "Sunlight (AM1.5G) offers 16.2 mA/cm² above the band gap of 1.93 eV, of which a film 500 nm thick on a mirror, with no reflection at its front, absorbs 13.5. With only the radiative loss of a perfect absorber with that gap, a film's efficiency would be 20.2%.", "The remaining notes are on the crystal's structure and ground state.", "Another structure of this formula, one built by analogy with a form of MnMoO₄, in space group P2/c, lies 15 meV per atom below the crystal."]}, "run_times": {"this_property": ["HSE06 single point with band energies, 2 runs (48 atoms, 18 k-points, bands at 4 k-points, spin-polarised): 3.6 to 5.1 min each on 32 vCPUs (Intel Xeon).", "PBEsol+U single point, 2 runs (48 atoms, 6 k-points, spin-polarised): 20 to 79 s each on 4 vCPUs (Intel Xeon).", "PBEsol+U search for the lowest filling of the orbitals (48 atoms, 6 k-points, spin-polarised, light settings): 17 min on 16 vCPUs (Intel Xeon).", "r²SCAN+U single point with independent-particle optics (48 atoms, 72 k-points, 432 bands, k·p interpolation between the k-points, spin-polarised): 5.7 min on 16 vCPUs (Intel Xeon).", "r²SCAN+U single point with independent-particle optics (48 atoms, 72 k-points, 1 k-point for the optics, 147 empty bands, spin-polarised): 3.9 min on 16 vCPUs (Intel Xeon).", "Together these used 12 vCPU-hours."]}}